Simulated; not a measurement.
{"formula": "HgTeO3", "space_group": "P-1", "property": "spin–orbit splittings at the band edges", "method": {"name": "r²SCAN with spin–orbit coupling", "program": "dft", "known_error": "In our tests on 11 semiconductors with no atom heavier than tellurium, r²SCAN's split-off energies were typically 5% under the measured ones (in Carrier and Wei, arXiv:cond-mat/0403409), while its gaps are usually too narrow, and its spin splittings have had only one test against measurement (Sakano et al., arXiv:1205.3005)."}, "notes": ["The bands, and so the gap, were made self-consistent with spin–orbit coupling, with no atom moved.", "The crystal has an inversion, which with time reversal keeps every level twofold, so no band's spins are split.", "Coordinates of k are in the reciprocal axes of the conventional cell.", "The remaining notes are on the crystal's structure and ground state.", "The gap in r²SCAN is typically 20 to 30% too narrow, by our tests."], "caution": "The crystal's structure or ground state is in some doubt; see the notes after the results.", "structure": {"cell": {"a": 6.229, "b": 7.403, "c": 7.597, "alpha": 93.35, "beta": 114.26, "gamma": 92.45}, "sites": [["Hg", "2i", 0.0497, 0.2213, 0.3432], ["Hg", "2i", 0.4324, 0.5615, 0.7324], ["Te", "2i", 0.0046, 0.3474, 0.8238], ["Te", "2i", 0.471, 0.0226, 0.7413], ["O", "2i", 0.2009, 0.5097, 0.362], ["O", "2i", 0.2023, 0.5449, 0.9841], ["O", "2i", 0.2207, 0.3228, 0.6954], ["O", "2i", 0.2523, 0.9598, 0.4854], ["O", "2i", 0.2655, 0.9448, 0.8521], ["O", "2i", 0.3652, 0.1966, 0.2215]], "relaxed_in": "r²SCAN", "starting_structure": "a calculated one from the Materials Project"}, "values": {"r²SCAN_gap_without_the_coupling_eV": 2.62, "r²SCAN_gap_with_the_coupling_eV": 2.59, "valence_top_at": "zone-boundary point k = (0.5, 0, 0)", "conduction_bottom_at": "near k = (−0.19, 0.37, 0.06)", "valence_spin_splitting_meV": 0, "valence_spin_splitting_coefficient_α_eV_Å": 0, "conduction_spin_splitting_meV": 0, "conduction_spin_splitting_coefficient_α_eV_Å": 0}, "ground_state": {"method": "r²SCAN", "program": "dft", "energy_above_hull_meV_per_atom": 12, "magnetic_order": "none"}, "notes_on_the_results": {"notes": ["Without the coupling, neither edge is a threefold level that lies clear of the other bands, so no split-off energy is given.", "The remaining notes are on the crystal's structure and ground state.", "Only estimates put some other structures of this formula higher, so one may still be lower. They rest partly on a stored DFT result in the DFT code's r²SCAN+rVV10, shifted by a fit to the scale of the DFT code's r²SCAN, and partly on a structure that a learned potential relaxed, and DFT didn't."]}, "run_times": {"this_property": ["r²SCAN+SOC single point with band energies (20 atoms, 36 k-points, with a search for the band edges over many further k-points): 32 s on 16 vCPUs (AMD EPYC)."]}}